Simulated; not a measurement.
{"formula": "Hf2PdAl2", "space_group": "P4/mbm", "property": "electric field gradients and quadrupole couplings", "method": {"name": "r²SCAN", "program": "our DFT code", "known_error": "In our tests on 74 crystals, 83 quadrupole couplings of various elements lay typically 10% from the measured ones, and within 25% four times in five, though small ones can be far off."}, "notes": ["The gradients are for atoms at rest. Vzz is the tensor's principal value of largest size. A coupling is the size of eQVzz/h, for the isotope's tabulated quadrupole moment Q (Stone, IAEA, INDC(NDS)-0833, 2021).", "Spin–orbit coupling is left out, which can move the gradients at and beside Hf. In our tests it moved some heavy elements' by next to nothing, and Bi's in Bi₂Se₃ by over half.", "The gradient at Pd is what is left of large parts that cancel. In our repeats of gradients over 0.3 × 10²¹ V/m² that passed our other checks, our DFT code's and VASP's sizes differed by over a quarter at 3 of 36 sites of Pd and 12 of 55 of Pt."], "caution": "Some of these results are doubtful; see the notes after them.", "structure": {"cell": {"a": 6.434, "c": 4.325}, "sites": [["Hf", "4g", 0.1673, 0.6673, 0], ["Pd", "2b", 0, 0, 0.5], ["Al", "4h", 0.3598, 0.8598, 0.5]], "relaxed_in": "r²SCAN", "starting_structure": "a calculated one from the Alexandria database"}, "values": {"sites": {"Hf": {"Vzz_1e21_V_per_m2": -17.3, "asymmetry": 0.09, "isotope": "177Hf", "quadrupole_coupling_size_MHz": 1413, "highest_NQR_line_MHz": 303}, "Pd": {"Vzz_1e21_V_per_m2": -5.07, "asymmetry": 0.0, "isotope": "105Pd", "quadrupole_coupling_size_MHz": 80.9, "highest_NQR_line_MHz": 24.3}, "Al": {"Vzz_1e21_V_per_m2": -1.08, "asymmetry": 0.68, "Vzz_axis": "along c", "isotope": "27Al", "quadrupole_coupling_size_MHz": 3.82, "highest_NQR_line_MHz": 1.06}}}, "ground_state": {"method": "r²SCAN", "program": "our DFT code", "energy_above_hull_meV_per_atom": 45, "magnetic_order": "none"}, "notes_on_the_results": {"notes": ["By Löwdin's projections, Al's p orbital along the axis of Vzz holds 0.93 electrons, and the two across it 0.78 each on average. These counts move charge from anions to cations, so they compare only between sites with like neighbours, and to about 0.03 electron. In our tests an imbalance of under 0.2 electron followed the gradient poorly.", "At Hf and Pd, a coarser mesh of k-points may change the gradient by up to a quarter, or by 0.04 × 10²¹ V/m² where it is small."]}, "run_times": {"this_property": ["Our DFT code, r²SCAN single point with electric field gradients (10 atoms, 2,106 k-points): 18 s on 16 vCPUs (AMD EPYC).", "Our DFT code, r²SCAN single point with electric field gradients (10 atoms, 980 k-points): 29 s on 4 vCPUs (AMD EPYC).", "Our DFT code, r²SCAN single point (10 atoms, 504 k-points): 29 s on 4 vCPUs (AMD EPYC).", "Together these used 8.7 vCPU-minutes."]}}